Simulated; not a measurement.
{"material": "amorphous Al₂O₃ on monolayer WS₂", "family": "amorphous insulators on monolayer channels", "design": {"channel": "WS2", "host": "Al", "guest": null, "share": 0.3, "nitrogen": 0}, "what": "one periodic stack of amorphous Al₂O₃ and monolayer WS₂, with two interfaces", "formula": "Al54W12H8O85S24", "method": "A stack is periodic, with one perfect trigonal prismatic sheet of 12 formula units between the two faces of a film of the insulator. The film was melted and quenched alone by the learned potential PET-MAD, with every mass set to 25 u, and four hydrogens on each face, which extra anions balance (two H₂O in an oxide). Restraints kept it within 21 Å, the anions apart, and each hydrogen on an anion near its face. That potential, with D3's dispersion, laid the sheet on the film and set the stack's height. Then r²SCAN+rVV10 relaxed its atoms for up to about eight steps at Γ, and r²SCAN at one other k-point lined up the sheet and the film's middle by the potentials at their atoms. The insulator's edges are medians over 6 cells of the glass alone, which PET-MAD quenched and r²SCAN relaxed. They are from PBE0 with 1/ε∞ of exact exchange, in one snapshot of PET-MAD's zero-point and 300 K vibrations. The sheet is cut from the 2H crystal, as r²SCAN+rVV10 relaxes that. Its edges are the free sheet's in HSE06, each moved as spin–orbit coupling moves r²SCAN's. The code is our DFT code, but for the crystal, the spin–orbit shifts and the glass's ε∞, which are VASP's.", "check_against_measurements": {"summary": "This method failed its check, against 20 barriers for holes by photoemission on MoS₂ and WS₂ of one or more layers. A change of insulator was 1.31 eV off (root mean square), where 0.5 was allowed and predicting no change gives 1.28. The values were 1.0 eV off, and the worst, one each of TiO₂ and ZnO, 2.5 eV. Three changes of channel on silica were 0.95 eV off, against 0.57. Six conduction edges by internal photoemission were from 0.4 eV too low to 1.4 eV too high. These figures are from before hydrogen was tethered to the anions in the melt. The channel's gap, which the barrier for electrons subtracts, is unchecked, as are the density, the permittivity and the bonds.", "properties": {}}, "caveats": ["The barriers rest on the dipoles of the film's faces, which the potential and the assumed amount of hydrogen set, and the standard errors leave that out. The potential feels no long-range field, and nothing keeps a film unpolarised. So a stack's barriers are for the film's middle, between faces whose own can differ by 2 eV. An insulator that is grown on a sheet may meet it quite differently, and its screening of the sheet's gap isn't included.", "A stack has a gap if r²SCAN gives it over 0.3 eV at its one k-point. The others are averaged in, and the mean is unsound if they are the majority.", "By our own rule, a cell is partly crystallised if its cations' strongest Bragg peak is over half a perfect crystal's. Glassy ones have 0.15 to 0.4 of it, and some lie between.", "The hybrid's gaps of these glasses can miss those of real films by about 2 eV either way. Silica's is 9.9 eV against a measured 8.9 (Afanas'ev and Stesmans, 2000).", "The quick quench leaves defects in some films, such as molecules of water, or silicon with under four anions."], "against_photoemission": "In this design's mean, the barrier for holes is 0.54 eV above one group's measured value.", "this_stack": {"electron_barrier_ev": 1.302, "hole_barrier_ev": 3.858, "r2scan_gap_at_one_k_point_ev": 2.476}, "mean_of_all_stacks": {"electron_barrier_ev": 1.828, "hole_barrier_ev": 3.332, "percent_with_a_gap": 100.0}, "partly_crystallised": false, "strongest_bragg_peak_of_the_cations": 0.225, "closest_pair_across_without_hydrogen": {"atoms": "S–O", "angstrom": 2.89}, "hydrogens_on_no_anion": 0, "quench_ps": 15.0, "structure_from_learned_potential": {"lattice_angstrom": [[10.97, 0.0, 0.0], [-5.485, 9.5, 0.0], [0.0, 0.0, 25.863]], "sites_fractional": [["W", 0.166, 0.6673, 0.0537], ["S", 0.8328, 0.3337, 0.9927], ["S", 0.8328, 0.3349, 0.1135], ["W", 0.3333, 0.0023, 0.0536], ["S", 0.0014, 0.6685, 0.9928], ["S", 0.9998, 0.6677, 0.1137], ["W", 0.1658, 0.1672, 0.0526], ["S", 0.8335, 0.8346, 0.9931], ["S", 0.8335, 0.8347, 0.1138], ["W", 0.3331, 0.5007, 0.053], ["S", 0.9991, 0.1677, 0.9927], ["S", 0.0007, 0.1686, 0.1136], ["W", 0.5004, 0.834, 0.054], ["S", 0.1667, 0.5016, 0.993], ["S", 0.1669, 0.5008, 0.1136], ["W", 0.4994, 0.3338, 0.0526], ["S", 0.1669, 0.0007, 0.9926], ["S", 0.1667, 0.0027, 0.1137], ["W", 0.6672, 0.6682, 0.0534], ["S", 0.333, 0.3343, 0.9919], ["S", 0.3319, 0.3338, 0.1123], ["W", 0.8335, 0.0015, 0.0535], ["S", 0.5009, 0.6679, 0.9935], ["S", 0.4997, 0.6663, 0.1139], ["W", 0.6664, 0.1681, 0.0533], ["S", 0.3334, 0.8352, 0.9943], ["S", 0.3333, 0.8347, 0.114], ["W", 0.8343, 0.5012, 0.0528], ["S", 0.4999, 0.1672, 0.9926], ["S", 0.5003, 0.1694, 0.1136], ["W", 0.0006, 0.8347, 0.0534], ["S", 0.6667, 0.5016, 0.9925], ["S", 0.6675, 0.5011, 0.1125], ["W", 0.9992, 0.3342, 0.0533], ["S", 0.6656, 0.0002, 0.9932], ["S", 0.6667, 0.0019, 0.1139], ["Al", 0.9855, 0.1341, 0.7254], ["O", 0.0697, 0.307, 0.7681], ["O", 0.4683, 0.3655, 0.2064], ["O", 0.6354, 0.4787, 0.7671], ["O", 0.1049, 0.3422, 0.5985], ["O", 0.9175, 0.0374, 0.4273], ["Al", 0.5225, 0.5415, 0.7462], ["O", 0.065, 0.0263, 0.3606], ["O", 0.8599, 0.829, 0.2979], ["Al", 0.7183, 0.6753, 0.3407], ["O", 0.5985, 0.8339, 0.6406], ["O", 0.1844, 0.5668, 0.4588], ["O", 0.3439, 0.4884, 0.5254], ["O", 0.6946, 0.3091, 0.7298], ["Al", 0.3323, 0.6331, 0.5002], ["O", 0.5991, 0.672, 0.5723], ["O", 0.8534, 0.1938, 0.5954], ["Al", 0.5217, 0.5012, 0.5272], ["O", 0.0945, 0.6505, 0.8476], ["Al", 0.4551, 0.256, 0.3743], ["Al", 0.0499, 0.3883, 0.4638], ["O", 0.087, 0.9085, 0.5926], ["Al", 0.8064, 0.4283, 0.5112], ["Al", 0.1124, 0.184, 0.398], ["Al", 0.2201, 0.2084, 0.4931], ["O", 0.1008, 0.3111, 0.3552], ["Al", 0.4331, 0.2357, 0.6196], ["Al", 0.3852, 0.7276, 0.7575], ["O", 0.0809, 0.5849, 0.6293], ["O", 0.3984, 0.0825, 0.394], ["O", 0.3344, 0.8374, 0.3992], ["O", 0.3652, 0.8857, 0.6195], ["Al", 0.9834, 0.1429, 0.5957], ["Al", 0.2627, 0.947, 0.4333], ["O", 0.4797, 0.7472, 0.4676], ["Al", 0.6642, 0.3332, 0.7981], ["Al", 0.6874, 0.1509, 0.7121], ["O", 0.829, 0.0596, 0.3273], ["Al", 0.9614, 0.014, 0.3063], ["O", 0.0649, 0.5699, 0.3693], ["O", 0.6056, 0.1403, 0.8114], ["O", 0.287, 0.3139, 0.8425], ["O", 0.3785, 0.707, 0.8933], ["O", 0.798, 0.3735, 0.5855], ["O", 0.5974, 0.9784, 0.5557], ["Al", 0.1458, 0.3087, 0.2861], ["O", 0.3137, 0.2865, 0.3863], ["O", 0.0141, 0.5578, 0.7359], ["Al", 0.7288, 0.1257, 0.2946], ["Al", 0.0099, 0.6514, 0.6786], ["O", 0.505, 0.164, 0.5738], ["O", 0.5546, 0.0271, 0.3122], ["Al", 0.5328, 0.6499, 0.6364], ["O", 0.9186, 0.8299, 0.4928], ["Al", 0.2629, 0.6888, 0.8459], ["O", 0.0897, 0.8127, 0.4171], ["Al", 0.2717, 0.691, 0.6237], ["Al", 0.2399, 0.3931, 0.7951], ["O", 0.6091, 0.0991, 0.6521], ["Al", 0.5346, 0.6725, 0.4187], ["Al", 0.9843, 0.386, 0.3474], ["O", 0.5432, 0.7105, 0.7628], ["O", 0.7911, 0.1824, 0.2324], ["O", 0.5908, 0.3562, 0.6482], ["Al", 0.685, 0.8926, 0.7665], ["O", 0.6588, 0.8073, 0.3783], ["Al", 0.7886, 0.6691, 0.4658], ["O", 0.0658, 0.142, 0.2626], ["O", 0.9283, 0.7375, 0.787], ["O", 0.6356, 0.6041, 0.2797], ["O", 0.2802, 0.5737, 0.7968], ["O", 0.0289, 0.0989, 0.6588], ["Al", 0.7262, 0.4734, 0.6069], ["O", 0.7021, 0.9644, 0.8278], ["Al", 0.7063, 0.3903, 0.3345], ["O", 0.3479, 0.575, 0.6296], ["O", 0.35, 0.3828, 0.743], ["O", 0.8026, 0.302, 0.324], ["Al", 0.7645, 0.9866, 0.3906], ["O", 0.0553, 0.8377, 0.6939], ["Al", 0.9509, 0.6427, 0.3938], ["Al", 0.3728, 0.2199, 0.8465], ["Al", 0.2842, 0.4269, 0.589], ["O", 0.8583, 0.5524, 0.4589], ["O", 0.8533, 0.9568, 0.5743], ["Al", 0.7231, 0.2358, 0.4253], ["O", 0.8565, 0.9455, 0.7433], ["Al", 0.2982, 0.1942, 0.7332], ["O", 0.6896, 0.4958, 0.543], ["O", 0.651, 0.0562, 0.41], ["O", 0.5511, 0.5413, 0.3758], ["O", 0.5901, 0.5758, 0.6835], ["Al", 0.2386, 0.6534, 0.3976], ["Al", 0.371, 0.4553, 0.3578], ["O", 0.854, 0.4168, 0.8077], ["Al", 0.4857, 0.9855, 0.3729], ["O", 0.371, 0.9915, 0.4962], ["Al", 0.9722, 0.6098, 0.8009], ["O", 0.6084, 0.6033, 0.4712], ["O", 0.102, 0.1317, 0.5468], ["O", 0.5313, 0.3251, 0.3114], ["O", 0.3545, 0.5937, 0.3816], ["O", 0.3995, 0.162, 0.7775], ["O", 0.0506, 0.4017, 0.2766], ["Al", 0.6694, 0.8659, 0.5748], ["Al", 0.5005, 0.4386, 0.267], ["O", 0.8286, 0.5695, 0.6617], ["O", 0.867, 0.211, 0.7181], ["O", 0.3042, 0.7192, 0.5516], ["O", 0.8429, 0.7422, 0.4019], ["Al", 0.6801, 0.4575, 0.7026], ["O", 0.3005, 0.1354, 0.6672], ["O", 0.3485, 0.751, 0.6947], ["O", 0.1167, 0.0787, 0.7484], ["Al", 0.4152, 0.0217, 0.815], ["Al", 0.4852, 0.1795, 0.506], ["Al", 0.9924, 0.9377, 0.5456], ["O", 0.3418, 0.0575, 0.8676], ["Al", 0.9849, 0.8849, 0.7501], ["O", 0.3323, 0.4131, 0.291], ["Al", 0.5, 0.911, 0.6663], ["Al", 0.9721, 0.3887, 0.5879], ["O", 0.822, 0.5668, 0.3423], ["O", 0.4108, 0.2882, 0.4976], ["O", 0.5971, 0.9674, 0.7307], ["O", 0.1707, 0.0554, 0.454], ["O", 0.1361, 0.2872, 0.4585], ["Al", 0.4066, 0.9087, 0.5512], ["O", 0.6715, 0.253, 0.4906], ["O", 0.9663, 0.4108, 0.5192], ["O", 0.6337, 0.3144, 0.3964], ["O", 0.4009, 0.364, 0.5933], ["Al", 0.9481, 0.3743, 0.7566], ["O", 0.5639, 0.3394, 0.8554], ["Al", 0.6746, 0.1548, 0.5882], ["O", 0.364, 0.8427, 0.8016], ["O", 0.9094, 0.3246, 0.418], ["Al", 0.9932, 0.917, 0.4233], ["Al", 0.1184, 0.9913, 0.6512], ["H", 0.9716, 0.3527, 0.2526], ["H", 0.5486, 0.3829, 0.1862], ["H", 0.8111, 0.7832, 0.2662], ["H", 0.7897, 0.1221, 0.2054], ["H", 0.66, 0.9066, 0.8579], ["H", 0.3791, 0.7553, 0.9244], ["H", 0.5894, 0.4325, 0.8673], ["H", 0.6602, 0.0962, 0.8241]]}, "structure_after_r2scan": {"lattice_angstrom": [[10.97, 0.0, 0.0], [-5.485, 9.5, 0.0], [0.0, 0.0, 25.863]], "sites_fractional": [["W", 0.1595, 0.6675, 0.0501], ["S", 0.8263, 0.3341, 0.9889], ["S", 0.8272, 0.3351, 0.1104], ["W", 0.3266, 0.0023, 0.0504], ["S", 0.9938, 0.6684, 0.9892], ["S", 0.993, 0.6674, 0.1107], ["W", 0.1595, 0.1677, 0.0495], ["S", 0.8269, 0.8344, 0.9895], ["S", 0.8274, 0.8352, 0.1109], ["W", 0.3266, 0.5008, 0.0498], ["S", 0.9927, 0.1675, 0.9889], ["S", 0.9935, 0.1683, 0.1104], ["W", 0.4935, 0.8341, 0.0505], ["S", 0.1603, 0.5017, 0.989], ["S", 0.1597, 0.5006, 0.1105], ["W", 0.493, 0.3347, 0.0501], ["S", 0.1602, 0.001, 0.9892], ["S", 0.1597, 0.0022, 0.1109], ["W", 0.6607, 0.6679, 0.0505], ["S", 0.3269, 0.3343, 0.9888], ["S", 0.325, 0.3337, 0.1101], ["W", 0.8267, 0.0013, 0.0499], ["S", 0.4951, 0.6675, 0.9902], ["S", 0.493, 0.6668, 0.1111], ["W", 0.6601, 0.1681, 0.05], ["S", 0.3262, 0.836, 0.9905], ["S", 0.3263, 0.8345, 0.1109], ["W", 0.827, 0.5013, 0.0496], ["S", 0.4932, 0.168, 0.9895], ["S", 0.4939, 0.1687, 0.1108], ["W", 0.9938, 0.8348, 0.0501], ["S", 0.6598, 0.5014, 0.9891], ["S", 0.6609, 0.5009, 0.1105], ["W", 0.9933, 0.3345, 0.0495], ["S", 0.6593, 0.0006, 0.9894], ["S", 0.6604, 0.0015, 0.1108], ["Al", 0.9868, 0.1349, 0.727], ["O", 0.0718, 0.3085, 0.7691], ["O", 0.4745, 0.3648, 0.2056], ["O", 0.6375, 0.4796, 0.7679], ["O", 0.1061, 0.3429, 0.5989], ["O", 0.9195, 0.0376, 0.4283], ["Al", 0.5248, 0.5425, 0.7472], ["O", 0.0671, 0.0273, 0.3612], ["O", 0.8611, 0.8304, 0.2985], ["Al", 0.7211, 0.6768, 0.341], ["O", 0.6002, 0.834, 0.6407], ["O", 0.1866, 0.5665, 0.4591], ["O", 0.3464, 0.4887, 0.5261], ["O", 0.6928, 0.3074, 0.7311], ["Al", 0.3345, 0.6328, 0.5005], ["O", 0.6001, 0.6719, 0.5727], ["O", 0.8541, 0.1943, 0.5971], ["Al", 0.5254, 0.5039, 0.5276], ["O", 0.0963, 0.6458, 0.8498], ["Al", 0.4576, 0.2557, 0.3738], ["Al", 0.0515, 0.3881, 0.464], ["O", 0.087, 0.9092, 0.5942], ["Al", 0.8087, 0.4295, 0.5119], ["Al", 0.1159, 0.1859, 0.398], ["Al", 0.222, 0.2093, 0.4938], ["O", 0.1043, 0.3132, 0.3551], ["Al", 0.4349, 0.236, 0.6207], ["Al", 0.3858, 0.7282, 0.7576], ["O", 0.0828, 0.5877, 0.6304], ["O", 0.4012, 0.0834, 0.3946], ["O", 0.3373, 0.838, 0.4002], ["O", 0.3682, 0.8864, 0.6194], ["Al", 0.9844, 0.1435, 0.5968], ["Al", 0.2652, 0.9481, 0.4339], ["O", 0.483, 0.747, 0.4686], ["Al", 0.6653, 0.3333, 0.7995], ["Al", 0.6867, 0.1498, 0.7139], ["O", 0.8322, 0.0616, 0.3283], ["Al", 0.9642, 0.0157, 0.3066], ["O", 0.0675, 0.571, 0.3698], ["O", 0.6057, 0.1382, 0.8116], ["O", 0.284, 0.3106, 0.8434], ["O", 0.3991, 0.7286, 0.8891], ["O", 0.8007, 0.3757, 0.5857], ["O", 0.5991, 0.979, 0.5564], ["Al", 0.1497, 0.3111, 0.2859], ["O", 0.3171, 0.2876, 0.3856], ["O", 0.0155, 0.5581, 0.7373], ["Al", 0.7311, 0.1256, 0.2949], ["Al", 0.0118, 0.6524, 0.68], ["O", 0.5087, 0.1668, 0.5745], ["O", 0.5572, 0.0276, 0.3132], ["Al", 0.5344, 0.6498, 0.637], ["O", 0.9213, 0.8308, 0.4936], ["Al", 0.267, 0.6935, 0.8464], ["O", 0.0927, 0.8142, 0.4175], ["Al", 0.2732, 0.6919, 0.6242], ["Al", 0.2415, 0.3944, 0.7966], ["O", 0.61, 0.0993, 0.6534], ["Al", 0.5377, 0.6731, 0.4191], ["Al", 0.9873, 0.3875, 0.3473], ["O", 0.5438, 0.7107, 0.7631], ["O", 0.7865, 0.1777, 0.2322], ["O", 0.5934, 0.3559, 0.6489], ["Al", 0.6853, 0.892, 0.7682], ["O", 0.6616, 0.8083, 0.3789], ["Al", 0.7919, 0.6704, 0.4662], ["O", 0.0695, 0.1438, 0.2632], ["O", 0.9357, 0.7412, 0.7897], ["O", 0.6382, 0.6043, 0.28], ["O", 0.2831, 0.5756, 0.798], ["O", 0.0296, 0.1002, 0.6602], ["Al", 0.7286, 0.4748, 0.6079], ["O", 0.6943, 0.9565, 0.8302], ["Al", 0.7098, 0.3917, 0.3338], ["O", 0.3496, 0.5759, 0.6297], ["O", 0.3517, 0.3843, 0.7442], ["O", 0.8066, 0.3036, 0.3236], ["Al", 0.7672, 0.9875, 0.3913], ["O", 0.0555, 0.8386, 0.6955], ["Al", 0.9538, 0.6447, 0.3938], ["Al", 0.372, 0.2192, 0.8483], ["Al", 0.2858, 0.4269, 0.5898], ["O", 0.8615, 0.5537, 0.4596], ["O", 0.8549, 0.9578, 0.5752], ["Al", 0.7257, 0.2368, 0.4254], ["O", 0.8587, 0.9474, 0.7462], ["Al", 0.3004, 0.1965, 0.7345], ["O", 0.6916, 0.497, 0.5439], ["O", 0.6536, 0.057, 0.411], ["O", 0.5544, 0.5428, 0.3762], ["O", 0.5905, 0.575, 0.6842], ["Al", 0.2409, 0.654, 0.3979], ["Al", 0.3752, 0.4576, 0.3575], ["O", 0.855, 0.4167, 0.8089], ["Al", 0.4881, 0.9857, 0.3737], ["O", 0.3733, 0.9929, 0.4971], ["Al", 0.9746, 0.61, 0.803], ["O", 0.6116, 0.6042, 0.4714], ["O", 0.1035, 0.1325, 0.5475], ["O", 0.534, 0.325, 0.3108], ["O", 0.3573, 0.5947, 0.3821], ["O", 0.4022, 0.1652, 0.779], ["O", 0.0562, 0.4063, 0.2771], ["Al", 0.6708, 0.8657, 0.575], ["Al", 0.5041, 0.439, 0.2659], ["O", 0.8304, 0.569, 0.6632], ["O", 0.8663, 0.2104, 0.7207], ["O", 0.3046, 0.7181, 0.5517], ["O", 0.8465, 0.7432, 0.4025], ["Al", 0.6811, 0.4562, 0.7037], ["O", 0.3019, 0.1356, 0.6688], ["O", 0.3494, 0.7514, 0.6948], ["O", 0.1192, 0.0797, 0.7498], ["Al", 0.4149, 0.0221, 0.8153], ["Al", 0.4877, 0.1812, 0.5067], ["Al", 0.9943, 0.9388, 0.5465], ["O", 0.3394, 0.0551, 0.8678], ["Al", 0.9879, 0.8871, 0.7524], ["O", 0.3365, 0.4164, 0.2906], ["Al", 0.502, 0.9109, 0.6666], ["Al", 0.9727, 0.3878, 0.5883], ["O", 0.8249, 0.568, 0.3426], ["O", 0.4125, 0.2892, 0.4988], ["O", 0.5983, 0.9657, 0.7313], ["O", 0.1739, 0.057, 0.4544], ["O", 0.1384, 0.2878, 0.4588], ["Al", 0.4084, 0.9072, 0.5511], ["O", 0.6734, 0.2549, 0.4906], ["O", 0.9678, 0.4094, 0.5195], ["O", 0.6369, 0.3147, 0.3956], ["O", 0.4008, 0.3631, 0.5953], ["Al", 0.9502, 0.3751, 0.7582], ["O", 0.5635, 0.3362, 0.8561], ["Al", 0.675, 0.1545, 0.5895], ["O", 0.3597, 0.8436, 0.7998], ["O", 0.9116, 0.325, 0.4179], ["Al", 0.9961, 0.9186, 0.4238], ["Al", 0.119, 0.9922, 0.6527], ["H", 0.981, 0.3676, 0.2515], ["H", 0.4938, 0.2894, 0.2001], ["H", 0.8124, 0.7839, 0.2668], ["H", 0.7784, 0.1152, 0.2048], ["H", 0.6364, 0.8956, 0.8577], ["H", 0.4027, 0.7728, 0.9216], ["H", 0.6023, 0.4118, 0.8809], ["H", 0.6583, 0.0931, 0.8255]]}, "definitions": "The barrier for holes is the channel's valence edge less the insulator's, and that for electrons is the insulator's conduction edge less the channel's. By our own rule, the glass's valence edge passes over one filled level for every 20 anions, which in oxides usually puts it 0.2 to 0.7 eV under the highest, and with nitrogen can put it further. Its conduction edge passes over up to as many empty levels that are spread over fewer than ten atoms.", "run_times": ["r²SCAN and HSE06 on the channel in our DFT code, 2 runs (3 to 12 atoms): 22 to 28 s each on 16 vCPUs (AMD EPYC, Intel Xeon).", "melt, quench and vibrations of the glass with PET-MAD, 6 runs (125 atoms): 1,840 to 2,189 s each on 4 vCPUs (Intel Xeon).", "r²SCAN relaxation of the glass in our DFT code, 6 runs (125 atoms): 111 to 282 s each on 16 vCPUs (AMD EPYC, Intel Xeon).", "levels of the glass in our DFT code, once with HSE06 and twice with dielectric-dependent PBE0, 6 runs (125 atoms): 141 to 354 s each on 16 vCPUs (AMD EPYC, Intel Xeon).", "melt and quench of the film with PET-MAD, 16 runs (147 atoms): 1,291 to 2,036 s each on 4 vCPUs (AMD EPYC, Intel Xeon).", "relaxation of the sheet on the film with PET-MAD and D3, 16 runs (183 atoms): 324 to 704 s each on 4 vCPUs (AMD EPYC, Intel Xeon).", "r²SCAN+rVV10 relaxation of the stack in our DFT code, 16 runs (183 atoms): 49 to 103 s each on 16 vCPUs (AMD EPYC, Intel Xeon)."]}